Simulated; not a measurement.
{"formula": "SnSb3Se6", "space_group": "P2_1/m", "property": "Mössbauer parameters", "of": {"nucleus": "121Sb"}, "method": {"name": "r²SCAN+rVV10", "program": "dft", "known_error": "In our tests its isomer shifts missed 16 measured ones by 0.5 mm/s on average, and its quadrupole couplings missed 83 measured ones of various elements, three of them Sb's, by 10% in the median."}, "notes": ["The parameters are for atoms at rest. Velocities are for the γ ray of 37.13 keV. The coupling is eQVzz, for the ground level's tabulated quadrupole moment Q of −543 mb (Stone, IAEA, INDC(NDS)-0833, 2021). A site's number counts its element's sites in the structure's order.", "The isomer shift is against InSb, from the density at the nucleus by a straight line that is fitted to the measured shifts of 16 sites. In our tests that line put InSb itself at +0.47 mm/s, and not at zero. How well it ranks similar crystals hasn't been tested.", "Spin–orbit coupling is left out, which can move the gradients at and beside Sn and Sb. In our tests it moved some heavy elements' by next to nothing, and Bi's in Bi₂Se₃ by over half.", "Where the asymmetry is near 1, the signs and Vzz's axis say little."], "caution": "The crystal's structure or ground state is in some doubt; see the notes after the results.", "structure": {"cell": {"a": 11.835, "b": 3.934, "c": 12.403, "beta": 107.55}, "sites": [["Sn", "2e", 0.1711, 0.25, 0.4837], ["Sb", "2e", 0.3519, 0.25, 0.9494], ["Sb", "2e", 0.587, 0.25, 0.6411], ["Sb", "2e", 0.9455, 0.25, 0.1751], ["Se", "2e", -0.0079, 0.25, 0.6274], ["Se", "2e", 0.1324, 0.25, 0.9861], ["Se", "2e", 0.246, 0.25, 0.2883], ["Se", "2e", 0.567, 0.25, 0.8829], ["Se", "2e", 0.6113, 0.25, 0.4346], ["Se", "2e", 0.7431, 0.25, 0.2217]], "relaxed_in": "r²SCAN+rVV10", "starting_structure": "a calculated one from the Alexandria database"}, "values": {"sites": {"Sb1": {"isomer_shift_mm_per_s": -6.48, "quadrupole_coupling_mm_per_s": 0.98, "Vzz_1e21_V_per_m2": -2.23, "asymmetry": 0.87, "Vzz_axis": "along b"}, "Sb2": {"isomer_shift_mm_per_s": -5.58, "quadrupole_coupling_mm_per_s": 2.8, "Vzz_1e21_V_per_m2": -6.39, "asymmetry": 0.47, "Vzz_axis": "at 32° to its shortest bond (to Se)"}, "Sb3": {"isomer_shift_mm_per_s": -6.06, "quadrupole_coupling_mm_per_s": 6.12, "Vzz_1e21_V_per_m2": -14.0, "asymmetry": 0.2, "Vzz_axis": "at 27° to its shortest bond (to Se)"}}, "mean_isomer_shift_mm_per_s": -6.04}, "ground_state": {"method": "r²SCAN+rVV10", "program": "dft", "energy_above_hull_meV_per_atom": 59, "magnetic_order": "none"}, "notes_on_the_results": {"notes": ["By Löwdin's projections, Sb1's valence shell holds 1.88 s and 2.46 p electrons, of which the p orbital along the axis of Vzz holds 0.84 electrons, and the two across it 0.81 each on average; Sb2's valence shell holds 1.85 s and 2.51 p electrons, of which the p orbital along the axis of Vzz holds 0.86 electrons, and the two across it 0.82 each on average; Sb3's valence shell holds 1.89 s and 2.50 p electrons, of which the p orbital along the axis of Vzz holds 0.90 electrons, and the two across it 0.80 each on average. These counts move charge from anions to cations, so they compare only between sites with like neighbours, and to about 0.03 electron. In our tests an imbalance of under 0.2 electron followed the gradient poorly. In a few test crystals an s electron was worth about −19 mm/s of shift, and a p electron +1.", "The remaining notes are on the crystal's structure and ground state.", "Started from a learned potential's guess instead, DFT relaxes the crystal into another form, with space group P2_1/m and 27.67 Å³ per atom, which is 16 meV per atom lower, and which the energy above the hull doesn't count."]}, "run_times": {"this_property": ["r²SCAN+rVV10 single point with electric field gradients, 2 runs (20 atoms): 29 s (168 k-points) and 70 s (360 k-points) on 16 vCPUs (AMD EPYC).", "r²SCAN+rVV10 single point (20 atoms, 168 k-points): 49 s on 16 vCPUs (AMD EPYC).", "Together these used 39 vCPU-minutes."]}}